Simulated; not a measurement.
{"formula": "CuSc5Te8", "space_group": "F-43m", "property": "lattice thermal conductivity", "of": {"temperature_K": 300}, "method": {"name": "the phonons' Boltzmann equation with three-phonon, four-phonon and isotope scattering, and wave-like tunnelling between branches, on forces from r²SCAN+rVV10", "program": "The DFT code, phono3py 4.13 and FourPhonon 1.3, with our own scripts for the force constants", "known_error": "In our test of r²SCAN near 300 K on 44 crystals that are bonded in three dimensions, it lay typically 13% above single crystals' measured values and 50% above polycrystals', and one in ten was off by a factor of 2."}, "notes": ["The crystal is taken as perfectly ordered, and any mixing of its elements on one kind of site, as in a solid solution, would usually lower the conductivity, and greatly if their masses differ widely.", "The conductivity is a mean over directions, for the perfect lattice as it is at 0 K, whether or not that survives to this temperature.", "The force constants were fitted to the forces in 56 randomly displaced supercells, with Born charges found by perturbation theory with r²SCAN.", "The strongest bonds set the cubic forces' share, which says little of a loosely held atom.", "The carriers' medians are weighted by the heat that each mode carries, and that of the free path needn't be the product of the other two. These medians follow whichever modes still carry the heat, so more scattering can raise them.", "Branches are counted from the lowest at each wavevector.", "The phonons' mesh has 729 wavevectors, and a listed mode's share of the heat is that of all its equivalent wavevectors together. The modes nearest Γ also stand for the longer waves that the mesh misses, so their shares, and those of the lowest frequencies, depend on the mesh.", "Tunnelling between branches is in the conductivity, and is left out of the shares of the heat and of the medians.", "An element's sites are numbered in the order in which the structure lists them.", "Wavevectors q are in the reciprocal axes of the conventional cell.", "The values leave out spin–orbit coupling.", "The remaining notes are on the crystal's structure and ground state.", "r²SCAN+rVV10 puts Cu's and Ag's filled d levels too high, so such a compound's gap is typically 0.6 to 1.1 eV too narrow, and can close.", "With spin–orbit coupling a gap in r²SCAN+rVV10 is usually too narrow, so it needn't be nearer the real one than the gap without."], "structure": {"cell": {"a": 11.921}, "sites": [["Cu", "4a", 0, 0, 0], ["Sc", "4c", 0.25, 0.25, 0.25], ["Sc", "16e", 0.6316, 0.6316, 0.6316], ["Te", "16e", 0.3836, 0.3836, 0.3836], ["Te", "16e", 0.8739, 0.8739, 0.8739]], "relaxed_in": "r²SCAN+rVV10", "starting_structure": "a calculated one from the Alexandria database"}, "values": {"conductivity_W_per_m_K": 2.6, "isotopically_pure_conductivity_W_per_m_K": 2.6, "conductivity_in_100_nm_grains_W_per_m_K": 1.5, "frequency_below_which_heat_is_carried_in_100_nm_grains_cm-1": {"50%": 35, "90%": 83}, "percent_of_heat_by_the_lowest_three_branches_in_100_nm_grains": 68, "lattice_thermal_diffusivity_mm2_per_s": 2.0, "isochoric_heat_capacity_MJ_per_m3_K": 1.31, "heat_carriers": {"median_free_path_nm": 65, "median_speed_km_per_s": 1.7, "median_lifetime_ps": 30, "percent_of_heat_capacity_that_carries_half_the_heat": 0.71}, "frequency_below_which_heat_is_carried_cm-1": {"50%": 27, "90%": 65}, "percent_of_heat_by_frequency_cm-1": {"0 to 10": 8, "10 to 20": 18, "20 to 30": 28, "30 to 40": 21, "40 to 50": 6, "50 to 60": 6, "60 to 70": 4, "70 to 80": 2, "80 to 90": 1, "90 to 100": 1, "over 100": 5}, "percent_of_heat_by_branch": {"1": 24, "2": 33, "3": 23, "4": 1, "5": 3, "6": 4, "7 to 42": 12}, "modes_that_carry_the_most_heat": [{"branch": 3, "at": "q = (1/9, 1/9, 1/9)", "equivalent_wavevectors": 8, "frequency_cm-1": 21, "speed_km_per_s": 3.9, "lifetime_ps": 75, "percent_of_heat": 8.9}, {"branch": 3, "at": "q = (1/3, 1/9, 1/9)", "equivalent_wavevectors": 24, "frequency_cm-1": 37, "speed_km_per_s": 3.2, "lifetime_ps": 25, "percent_of_heat": 4.3}, {"branch": 2, "at": "q = (1/9, 1/9, 1/9)", "equivalent_wavevectors": 8, "frequency_cm-1": 9, "speed_km_per_s": 1.6, "lifetime_ps": 200, "percent_of_heat": 3.9}, {"branch": 1, "at": "q = (1/9, 1/9, 1/9)", "equivalent_wavevectors": 8, "frequency_cm-1": 9, "speed_km_per_s": 1.6, "lifetime_ps": 200, "percent_of_heat": 3.9}, {"branch": 3, "at": "q = (2/9, 0, 0)", "equivalent_wavevectors": 6, "frequency_cm-1": 22, "speed_km_per_s": 3.5, "lifetime_ps": 53, "percent_of_heat": 3.6}, {"branch": 1, "at": "q = (2/9, 0, 0)", "equivalent_wavevectors": 6, "frequency_cm-1": 12, "speed_km_per_s": 1.9, "lifetime_ps": 180, "percent_of_heat": 3.6}, {"branch": 2, "at": "q = (2/9, 0, 0)", "equivalent_wavevectors": 6, "frequency_cm-1": 12, "speed_km_per_s": 1.9, "lifetime_ps": 180, "percent_of_heat": 3.6}, {"branch": 3, "at": "q = (2/9, 2/9, 0)", "equivalent_wavevectors": 12, "frequency_cm-1": 33, "speed_km_per_s": 3.4, "lifetime_ps": 29, "percent_of_heat": 3.1}], "heat_capacity_weighted_anharmonic_linewidth_percent_of_frequency": 2.3, "cubic_forces_at_classical_thermal_displacements_percent_of_harmonic": 22, "four_phonon_percent_of_heat_carrying_phonons_scattering": 11, "tunnelling_percent_of_conductivity": 5}, "ground_state": {"method": "r²SCAN+rVV10", "program": "dft", "energy_above_hull_meV_per_atom": 70, "magnetic_order": "none"}, "notes_on_the_results": {"notes": ["The conductivity would be 13% higher without four-phonon scattering, and 1% lower in the relaxation-time approximation.", "Our own correction for the longest sound waves, which phono3py's mesh samples poorly, gives 13% of the conductivity.", "The grains' walls are taken to scatter every phonon. The conductivity in grains includes 0.12 W/(m K) of tunnelling, which was calculated again with the walls' scattering added to the modes' widths.", "Tunnelling isn't calculated again for the mean values without four-phonon scattering and with one isotope of each element, but is held at 0.12 W/(m K).", "By the fitted force constants, the lowest optical mode at Γ is 52 cm⁻¹, with 84% of its kinetic energy on Te (45% on Te2 and 38% on Te1) and 16% on Sc (16% on Sc2); and the lowest mode of the waves that double the cell, at L, is 30 cm⁻¹, moving the atoms mostly across the wavevector, with 80% of its kinetic energy on Te (42% on Te1 and 39% on Te2) and 16% on Sc (15% on Sc2). Under 40 cm⁻¹ the fit can be off by tens of cm⁻¹, and can hide a weak instability. A mode can be low because its atoms are heavy, so these shares needn't show which atom is held most loosely.", "A separate calculation of its harmonic spectrum, by frozen waves, found no imaginary mode at its own wavevectors."]}, "run_times": {"this_property": ["Drawing of randomly displaced supercells: 1 s on 4 vCPUs (AMD EPYC).", "r²SCAN+rVV10 single point, 60 runs: from 10 s (42 atoms, 4 k-points) to 56 s (70 atoms, 9 k-points) on 16 vCPUs (AMD EPYC), summing to 24 min.", "r²SCAN DFPT permittivity and Born charges with their ground state (14 atoms, 5×5×5 k-mesh, further k-points of its own for the field's response): 44 s on 16 vCPUs (AMD EPYC).", "phono3py and FourPhonon, phonon Boltzmann transport with three-phonon scattering and randomly sampled four-phonon processes, after a fit of force constants to given forces (14 atoms, 729 three-phonon q-points): 95 s on 16 vCPUs (AMD EPYC).", "Together these used 7.1 vCPU-hours."]}}